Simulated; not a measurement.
{"formula": "Co(SO4)F", "space_group": "P-1", "property": "band gap and magnetic moments under pressure", "method": {"name": "r²SCAN+U (U = 2.3 eV on Co), from cells of slightly less and more volume with the shape and atoms relaxed, at 0 K", "program": "dft", "known_error": "In our tests of r²SCAN on nine mostly stiff crystals without moments, the gap's dE/d ln V was on average 1.0 eV from the measured one and its dE/dP 7 meV per GPa, though a soft crystal's error per GPa can be many times that, and those tests say nothing of a magnet's slopes."}, "notes": ["The remaining notes are on the crystal's structure and ground state.", "In our tests on oxides, the gap in r²SCAN with a U missed measured ones by 0.5 eV on average, and was about as often too wide as too narrow.", "r²SCAN+U can choose the wrong magnetic order, or give one to a crystal that really has none."], "caution": "Some of these results are doubtful; see the notes after them.", "values": {"gap_slope_with_pressure_meV_per_GPa": 15.8, "gap_slope_with_log_volume_eV": -0.96, "least_direct_gap_slope_with_log_volume_eV": -0.96, "log_moment_slope_with_log_volume": -0.05, "hydrostatic_bulk_modulus_GPa": 60.8}, "structure": {"cell": {"a": 5.144, "b": 5.161, "c": 7.474, "alpha": 66.29, "beta": 67.67, "gamma": 81.61}, "sites": [["Co", "1a", 0, 0, 0], ["Co", "1g", 0, 0.5, 0.5], ["S", "2i", 0.3328, 0.0806, 0.2503], ["O", "2i", 0.2647, 0.2184, 0.4002], ["O", "2i", 0.1299, 0.1756, 0.1382], ["O", "2i", 0.3814, 0.8361, 0.9018], ["O", "2i", 0.3176, 0.7691, 0.3615], ["F", "2i", 0.0823, 0.3375, 0.749]], "relaxed_in": "r²SCAN+U (U = 2.3 eV on Co)", "starting_structure": "a calculated one from the Open Quantum Materials Database"}, "ground_state": {"method": "r²SCAN+U", "program": "dft", "energy_above_hull_meV_per_atom": 32, "band_gap_eV": 1.3, "magnetic_order": "antiferromagnetic", "kind_of_order_is_decided_in_this_method": false}, "notes_on_the_results": {"notes": ["With 2% less and more volume (steps of 0.02 in ln V), and the shape and atoms relaxed, in the same magnetic order, the pressure changes by +1.26 and −1.17 GPa, which is a bulk modulus of 60.8 GPa. Each 1% of volume changes a by 0.41%, b by 0.32% and c by 0.35%, and the angles too.", "The r²SCAN+U gap changes by +18 meV when squeezed and by −21 meV when stretched, so dE/d ln V is −0.96 eV and dE/dP is 15.8 meV per GPa.", "The gap stays direct, so the least direct gap has nearly the same slope.", "The integral of the spin density's size, which is 0.54 μB per atom, changes by +0.10% when squeezed and by −0.09% when stretched, so d ln m/d ln V is −0.05.", "A slope of under 1 eV in the volume is within the method's error, so even its sign is unsure.", "The remaining notes are on the crystal's structure and ground state.", "The crystal's relaxation moved far from the starting structure.", "The crystal's structure is within 0.1 Å of space group C2/c."]}, "run_times": {"this_property": ["r²SCAN+U relaxation in a fixed cell, 11 runs (28 atoms, 120 k-points, spin-polarised): from 41 s (1 step) to 3.2 min (7 steps) on 16 vCPUs (AMD EPYC), summing to 23 min.", "r²SCAN+U single point with band energies, 3 runs (28 atoms, 120 k-points, bands at 37 k-points, spin-polarised): 38 to 39 s each on 16 vCPUs (AMD EPYC), summing to 1.9 min.", "Together these used 6.8 vCPU-hours."]}}